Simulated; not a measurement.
{"material": "InP₃ on c-BN(110)", "family": "contacts to nitride semiconductors", "design": {"semiconductor": "c-BN", "face": "(110)", "contact": "InP3"}, "name": "InP₃ on c-BN(110)", "semiconductor": "c-BN", "semiconductor_face": "(110)", "contact": "InP3", "contact_structure": "relaxed from COD 1536650", "contact_space_group": "R-3m", "spin": "none, so any magnetic order is left out", "terminating_element": null, "segregated_element": null, "method": "Periodic cells of alternating semiconductor and contact, each with two interfaces and its own orientation of the contact, which takes the strain. The learned potential PET-MAD chose each cell's endings and arrangement. Our DFT code then relaxed all but the semiconductor's middle in r²SCAN (with that build's own PAW datasets, at 510 eV). That build's own runs of the bulk crystals set its energies and levels against tables of the crystals' lattices, energies of formation and HSE06 band edges. Those tables and the comparison with measurements were made beforehand, with older builds of our DFT code. The potential searched each cell twice, on slabs with 6 and with 12 Å of the contact, and the first structure was kept unless the second was over 0.02 J/m² lower by that potential. A barrier joins r²SCAN's Fermi level to the bulk's HSE06 band edges through the electrostatic potential in that middle, with spin–orbit coupling in the valence edge. It and the interface energy are means of the cell's two interfaces. The interface energy is against the bulk semiconductor and the strained contact, whose strain energy is the learned potential's, at the chemical potentials given, which are in the middle of any range that is left free, and against the pure element for any added atoms. That with no reservoir has each cell at the potentials that favour it least, of those that the two crystals allow. A relaxation has settled once its forces are under 0.12 eV/Å and the next step promises under 0.03 eV, or once they are under 0.35 eV/Å and two steps have gained under 0.03 eV.", "check_against_measurements": {"summary": "This method failed its comparison with measurements on such contacts. Against published electron barriers of 13 contacts on GaN and AlN, it was 1.16 eV off (root mean square), though studies of n-type and p-type layers differ by more than that among themselves. Within one study, the difference between two contacts was 1.00 eV off, which is worse than the 0.42 eV of predicting none. AlGaN₂, BN, most compounds and interface energies are unchecked. That comparison came before the search was made to favour stoichiometric faces, and a rerun of most of its cases was still worse than predicting none. The calculated gaps of GaN and AlN are 3.15 and 5.61 eV, against a measured 3.43 (Liu et al., MRS Proceedings) and 6.02 (Physical Review B 82, 075208, 2010). So these values are this method's, and aren't known to be a real contact's.", "properties": {}}, "notes": ["every interface is clean and at 0 K; the search lets the outer 3 to 4 Å of each crystal mix, which for a reactive metal can take up most or all of the contact, as that may be only 11 Å thick", "the search is short and can miss the lowest arrangement, and the barriers have no image lowering or band bending", "the k-mesh is shifted to leave out the zone's centre, so states at a band's very edge aren't sampled; a negative barrier means that the Fermi level lies in the band, and its size is rough", "VASP supplied the band edges' small steps from the k-mesh to the true extrema, and the spin–orbit shift"], "electron_barrier_eV": 3.06, "hole_barrier_eV": 2.72, "hse06_band_gap_eV": 5.78, "interface_energy_J_per_m2": 3.25, "interface_energy_with_no_reservoir_J_per_m2": 3.31, "values_are": "means over the cells", "cells_without_a_result": 0, "barrier_standard_error_eV": 1.1, "barrier_standard_error_is": "from these cells' scatter", "chemical_potentials_against_the_elements_eV": {"B": -1.32, "N": -1.32, "In": -0.29, "P": -0.1}, "cells": [{"contact_face": "(01-12)", "contact_strains_percent": [-3.5, -6.7], "area_angstrom2": 36.9, "formula": "B60In6N60P22", "electron_barrier_eV": 4.17, "hole_barrier_eV": 1.62, "interface_energy_J_per_m2": 3.0, "k_mesh": [6, 4, 1], "largest_force_eV_per_angstrom": 0.174, "relaxation_settled": true, "thickest_mixed_layer_angstrom": 0.0, "contact_atoms": 28, "contact_atoms_over_3.6_angstrom_from_the_semiconductors": 18, "structure_from_the_learned_potential": {"lattice_angstrom": [[5.11, 0.0, 0.0], [0.0, 7.227, 0.0], [-1.944, -0.003, 34.329]], "species": ["P", "In", "In", "P", "P", "P", "P", "P", "B", "N", "N", "B", "B", "B", "N", "N", "N", "N", "B", "B", "B", "B", "N", "N", "B", "B", "N", "N", "B", "B", "N", "N", "B", "N", "B", "N", "B", "B", "N", "N", "N", "N", "N", "N", "B", "B", "B", "B", "N", "N", "N", "N", "B", "B", "B", "B", "N", "N", "N", "N", "B", "B", "B", "B", "N", "N", "N", "N", "B", "B", "B", "B", "N", "N", "N", "N", "B", "B", "B", "B", "N", "N", "N", "N", "B", "B", "B", "B", "N", "N", "N", "N", "B", "B", "B", "B", "N", "N", "N", "B", "N", "B", "B", "B", "B", "B", "N", "N", "N", "B", "N", "B", "N", "N", "B", "B", "B", "B", "N", "N", "N", "B", "N", "B", "B", "N", "N", "B", "P", "P", "P", "P", "P", "In", "In", "P", "P", "P", "P", "P", "P", "In", "In", "P", "P", "P", "P", "P"], "cartesian_positions_angstrom": [[4.941, 1.031, -12.846], [0.131, 4.683, -12.368], [2.335, 1.001, -12.062], [2.776, 4.603, -11.474], [2.437, 6.402, -10.208], [2.604, 2.845, -10.182], [4.613, 2.091, -9.65], [0.493, 5.695, -9.611], [2.503, 3.726, -8.327], [3.963, 0.91, -8.315], [1.133, 4.514, -8.3], [2.615, 0.099, -8.293], [4.972, 3.578, -8.242], [0.12, -0.014, -8.236], [1.334, 0.86, -8.244], [3.783, 4.491, -8.23], [2.54, 2.706, -7.072], [2.576, 6.314, -7.057], [1.294, 1.79, -7.04], [3.83, 5.402, -7.031], [3.851, 1.813, -7.012], [1.26, 5.428, -7.007], [5.112, 2.686, -6.979], [5.113, 6.312, -6.979], [2.56, 3.606, -5.754], [2.555, -0.001, -5.747], [1.288, 4.513, -5.752], [3.825, 0.905, -5.747], [0.003, 3.614, -5.729], [5.111, 0.002, -5.722], [1.282, 0.897, -5.732], [3.829, 4.508, -5.728], [1.285, 5.419, -4.468], [2.559, 6.321, -4.474], [3.836, 5.415, -4.465], [2.547, 2.707, -4.474], [1.273, 1.802, -4.465], [3.828, 1.811, -4.464], [5.113, 6.32, -4.459], [-0.002, 2.712, -4.463], [3.832, 4.517, -3.194], [3.832, 0.903, -3.194], [1.278, 4.517, -3.194], [1.278, 0.903, -3.194], [0.0, 0.0, -3.194], [0.0, 3.613, -3.194], [2.555, 0.0, -3.194], [2.555, 3.613, -3.194], [0.0, 6.323, -1.916], [0.0, 2.71, -1.916], [2.555, 6.323, -1.916], [2.555, 2.71, -1.916], [1.278, 1.807, -1.916], [1.278, 5.42, -1.916], [3.832, 1.807, -1.916], [3.832, 5.42, -1.916], [1.278, 0.903, -0.639], [1.278, 4.517, -0.639], [3.832, 0.903, -0.639], [3.832, 4.517, -0.639], [2.555, 3.613, -0.639], [2.555, 7.227, -0.639], [5.11, 3.613, -0.639], [5.11, 7.227, -0.639], [2.555, 2.71, 0.639], [2.555, 6.323, 0.639], [0.0, 2.71, 0.639], [0.0, 6.323, 0.639], [3.832, 5.42, 0.639], [3.832, 1.807, 0.639], [1.278, 5.42, 0.639], [1.278, 1.807, 0.639], [3.832, 4.517, 1.916], [3.832, 0.903, 1.916], [1.278, 4.517, 1.916], [1.278, 0.903, 1.916], [0.0, 0.0, 1.916], [0.0, 3.613, 1.916], [2.555, 0.0, 1.916], [2.555, 3.613, 1.916], [0.0, 6.323, 3.194], [0.0, 2.71, 3.194], [2.555, 6.323, 3.194], [2.555, 2.71, 3.194], [1.278, 1.807, 3.194], [1.278, 5.42, 3.194], [3.832, 1.807, 3.194], [3.832, 5.42, 3.194], [1.279, 0.9, 4.461], [3.831, 4.514, 4.461], [3.831, 0.905, 4.469], [1.275, 4.513, 4.466], [0.0, 0.0, 4.464], [-0.002, 3.61, 4.463], [2.555, 3.613, 4.47], [2.557, -0.0, 4.468], [5.109, 6.321, 5.735], [5.112, 2.71, 5.736], [2.551, 2.71, 5.755], [1.282, 5.423, 5.735], [2.556, 6.324, 5.752], [1.278, 1.8, 5.737], [3.83, 1.812, 5.741], [3.832, 5.416, 5.737], [5.108, -0.002, 7.002], [5.111, 3.618, 6.999], [1.278, 0.896, 7.002], [3.83, 4.515, 7.007], [1.283, 4.522, 7.02], [2.558, 3.618, 7.027], [3.827, 0.907, 7.025], [2.555, 0.002, 7.029], [5.108, 2.708, 8.255], [0.001, 6.309, 8.257], [1.26, 5.435, 8.284], [3.856, 1.823, 8.285], [1.282, 1.799, 8.305], [3.82, 5.416, 8.317], [2.536, 2.71, 8.337], [2.568, 6.33, 8.343], [1.324, 0.888, 9.502], [0.139, -0.025, 9.517], [3.777, 4.485, 9.521], [4.99, 3.606, 9.512], [2.499, 3.723, 9.57], [1.148, 4.532, 9.588], [3.975, 0.913, 9.584], [2.606, 0.124, 9.597], [4.622, 2.095, 10.894], [0.499, 5.715, 10.926], [2.509, 6.468, 11.454], [2.675, 2.794, 11.48], [2.34, 1.001, 12.747], [2.792, 4.626, 13.329], [4.974, 1.061, 13.637], [5.287, 4.637, 14.117], [5.115, 2.928, 15.485], [5.122, 6.368, 15.456], [2.931, 2.982, 15.801], [2.939, 6.354, 15.784], [2.888, 4.674, 17.181], [2.8, 1.048, 17.562], [0.376, 4.653, 18.033], [0.29, 1.052, 18.422], [0.254, 6.586, 19.798], [0.234, 2.738, 19.818], [3.18, 6.547, 20.118], [3.162, 2.756, 20.149]]}, "structure_relaxed_in_r2scan": {"lattice_angstrom": [[5.11, 0.0, 0.0], [0.0, 7.227, 0.0], [-1.958, 0.015, 34.257]], "species": ["P", "In", "In", "P", "P", "P", "P", "P", "B", "N", "N", "B", "B", "B", "N", "N", "N", "N", "B", "B", "B", "B", "N", "N", "B", "B", "N", "N", "B", "B", "N", "N", "B", "N", "B", "N", "B", "B", "N", "N", "N", "N", "N", "N", "B", "B", "B", "B", "N", "N", "N", "N", "B", "B", "B", "B", "N", "N", "N", "N", "B", "B", "B", "B", "N", "N", "N", "N", "B", "B", "B", "B", "N", "N", "N", "N", "B", "B", "B", "B", "N", "N", "N", "N", "B", "B", "B", "B", "N", "N", "N", "N", "B", "B", "B", "B", "N", "N", "N", "B", "N", "B", "B", "B", "B", "B", "N", "N", "N", "B", "N", "B", "N", "N", "B", "B", "B", "B", "N", "N", "N", "B", "N", "B", "B", "N", "N", "B", "P", "P", "P", "P", "P", "In", "In", "P", "P", "P", "P", "P", "P", "In", "In", "P", "P", "P", "P", "P"], "cartesian_positions_angstrom": [[4.951, 1.008, -12.808], [0.141, 4.657, -12.332], [2.362, 0.976, -12.015], [2.775, 4.575, -11.484], [2.462, 6.367, -10.23], [2.615, 2.826, -10.184], [4.635, 2.082, -9.651], [0.481, 5.679, -9.624], [2.51, 3.727, -8.318], [3.953, 0.906, -8.331], [1.146, 4.524, -8.326], [2.602, 0.107, -8.288], [4.982, 3.58, -8.244], [0.111, -0.015, -8.239], [1.327, 0.866, -8.27], [3.79, 4.495, -8.256], [2.535, 2.708, -7.075], [2.574, 6.321, -7.067], [1.285, 1.794, -7.047], [3.826, 5.407, -7.042], [3.848, 1.819, -7.015], [1.256, 5.432, -7.013], [5.106, 2.694, -6.989], [5.111, 6.317, -6.989], [2.558, 3.615, -5.76], [2.553, 0.003, -5.755], [1.283, 4.518, -5.751], [3.825, 0.906, -5.749], [-0.002, 3.613, -5.736], [5.111, 0.006, -5.733], [1.282, 0.902, -5.737], [3.83, 4.514, -5.734], [1.28, 5.423, -4.468], [2.556, 6.323, -4.477], [3.83, 5.417, -4.469], [2.553, 2.708, -4.478], [1.278, 1.804, -4.47], [3.831, 1.811, -4.468], [5.109, 6.324, -4.466], [0.002, 2.711, -4.465], [3.832, 4.517, -3.194], [3.832, 0.903, -3.194], [1.278, 4.517, -3.194], [1.278, 0.903, -3.194], [0.0, 0.0, -3.194], [0.0, 3.613, -3.194], [2.555, 0.0, -3.194], [2.555, 3.613, -3.194], [0.0, 6.323, -1.916], [0.0, 2.71, -1.916], [2.555, 6.323, -1.916], [2.555, 2.71, -1.916], [1.278, 1.807, -1.916], [1.278, 5.42, -1.916], [3.832, 1.807, -1.916], [3.832, 5.42, -1.916], [1.278, 0.903, -0.639], [1.278, 4.517, -0.639], [3.832, 0.903, -0.639], [3.832, 4.517, -0.639], [2.555, 3.613, -0.639], [2.555, 7.227, -0.639], [5.11, 3.613, -0.639], [5.11, 7.227, -0.639], [2.555, 2.71, 0.639], [2.555, 6.323, 0.639], [0.0, 2.71, 0.639], [0.0, 6.323, 0.639], [3.832, 5.42, 0.639], [3.832, 1.807, 0.639], [1.278, 5.42, 0.639], [1.278, 1.807, 0.639], [3.832, 4.517, 1.916], [3.832, 0.903, 1.916], [1.278, 4.517, 1.916], [1.278, 0.903, 1.916], [0.0, 0.0, 1.916], [0.0, 3.613, 1.916], [2.555, 0.0, 1.916], [2.555, 3.613, 1.916], [0.0, 6.323, 3.194], [0.0, 2.71, 3.194], [2.555, 6.323, 3.194], [2.555, 2.71, 3.194], [1.278, 1.807, 3.194], [1.278, 5.42, 3.194], [3.832, 1.807, 3.194], [3.832, 5.42, 3.194], [1.276, 0.905, 4.469], [3.834, 4.517, 4.468], [3.833, 0.904, 4.472], [1.279, 4.517, 4.471], [0.001, 0.0, 4.466], [0.001, 3.614, 4.466], [2.556, 3.616, 4.471], [2.554, 0.003, 4.472], [5.11, 6.325, 5.738], [5.112, 2.711, 5.739], [2.555, 2.711, 5.753], [1.281, 5.425, 5.745], [2.557, 6.324, 5.754], [1.28, 1.806, 5.746], [3.83, 1.811, 5.746], [3.832, 5.419, 5.746], [5.114, -0.001, 7.012], [5.109, 3.615, 7.01], [1.281, 0.901, 7.012], [3.83, 4.515, 7.014], [1.284, 4.519, 7.026], [2.558, 3.617, 7.03], [3.83, 0.904, 7.028], [2.554, 0.003, 7.035], [5.11, 2.703, 8.268], [0.005, 6.308, 8.267], [1.264, 5.434, 8.291], [3.854, 1.82, 8.291], [1.286, 1.795, 8.32], [3.824, 5.41, 8.324], [2.537, 2.713, 8.345], [2.575, 6.328, 8.353], [1.319, 0.882, 9.533], [0.129, -0.035, 9.524], [3.784, 4.481, 9.546], [4.998, 3.599, 9.516], [2.509, 3.724, 9.567], [1.156, 4.52, 9.608], [3.968, 0.911, 9.604], [2.601, 0.118, 9.597], [4.631, 2.07, 10.899], [0.476, 5.694, 10.933], [2.497, 6.444, 11.463], [2.65, 2.762, 11.508], [2.337, 0.97, 12.758], [2.751, 4.597, 13.3], [4.972, 1.054, 13.617], [5.269, 4.638, 14.097], [5.123, 2.919, 15.463], [5.129, 6.37, 15.44], [2.924, 2.959, 15.786], [2.927, 6.342, 15.772], [2.86, 4.655, 17.165], [2.795, 1.033, 17.528], [0.365, 4.649, 18.019], [0.299, 1.044, 18.376], [0.233, 6.579, 19.76], [0.229, 2.726, 19.774], [3.143, 6.536, 20.08], [3.138, 2.756, 20.109]]}}, {"contact_face": "(10-11)", "contact_strains_percent": [-3.5, -4.1], "area_angstrom2": 55.4, "formula": "B90In12N90P34", "electron_barrier_eV": 1.96, "hole_barrier_eV": 3.83, "interface_energy_J_per_m2": 3.51, "rough_electron_barriers_at_the_semiconductors_upper_and_lower_faces_from_the_field_in_its_middle_eV": [1.73, 2.18], "k_mesh": [4, 4, 1], "largest_force_eV_per_angstrom": 0.303, "relaxation_settled": true, "thickest_mixed_layer_angstrom": 0.0, "contact_atoms": 46, "contact_atoms_over_3.6_angstrom_from_the_semiconductors": 32, "structure_from_the_learned_potential": {"lattice_angstrom": [[0.0, 7.227, 0.0], [-7.665, 0.0, 0.0], [-3.743, 0.703, 37.262]], "species": ["In", "In", "P", "P", "P", "P", "P", "P", "P", "P", "P", "In", "P", "In", "P", "B", "N", "N", "N", "N", "N", "N", "B", "B", "B", "B", "B", "N", "N", "B", "B", "B", "N", "N", "B", "B", "N", "N", "B", "B", "N", "N", "N", "N", "N", "N", "B", "B", "B", "B", "B", "N", "B", "B", "B", "N", "B", "N", "N", "N", "B", "B", "N", "N", "N", "N", "N", "N", "N", "B", "B", "B", "B", "B", "B", "N", "N", "N", "N", "N", "N", "B", "B", "B", "B", "B", "B", "N", "N", "N", "N", "N", "N", "B", "B", "B", "B", "B", "B", "N", "N", "N", "N", "N", "N", "B", "B", "B", "B", "B", "B", "N", "N", "N", "N", "N", "N", "B", "B", "B", "B", "B", "B", "N", "N", "N", "N", "N", "N", "B", "B", "B", "B", "B", "B", "B", "B", "N", "B", "N", "N", "N", "N", "B", "B", "B", "N", "N", "N", "B", "N", "B", "B", "B", "B", "N", "N", "N", "B", "B", "B", "B", "B", "B", "B", "N", "N", "N", "N", "N", "N", "B", "B", "B", "N", "B", "N", "B", "N", "B", "N", "N", "N", "B", "B", "B", "B", "B", "B", "N", "N", "N", "N", "N", "N", "In", "In", "P", "P", "P", "P", "P", "P", "P", "P", "P", "P", "P", "In", "In", "In", "In", "P", "P", "P", "P", "P", "P", "P", "P", "P", "P", "P", "P", "In", "In"], "cartesian_positions_angstrom": [[-1.114, 0.838, -14.075], [-5.011, 3.924, -14.08], [-1.173, 4.377, -13.688], [-4.983, 0.388, -13.538], [-2.737, 2.855, -13.353], [-6.352, 5.915, -13.281], [-6.561, 1.884, -13.15], [-2.416, 6.117, -13.164], [-3.15, 3.299, -11.253], [-6.219, 5.526, -11.1], [-2.061, 6.359, -11.006], [-0.648, 3.848, -10.888], [-6.655, 1.72, -10.912], [-3.972, 0.985, -10.722], [-7.669, 6.994, -10.402], [-0.013, 0.116, -8.335], [-3.85, 0.822, -8.337], [-1.266, 4.394, -8.325], [-3.832, 4.435, -8.294], [-6.39, 4.421, -8.282], [-1.314, 0.896, -8.278], [-6.37, 0.874, -8.249], [-2.545, 0.183, -8.072], [-2.565, 3.769, -8.061], [-5.11, 3.784, -8.053], [-5.137, 0.169, -8.046], [-7.651, 3.752, -8.023], [-7.674, 6.298, -7.099], [-2.556, 6.29, -7.073], [-6.409, 5.414, -7.052], [-1.267, 5.422, -7.066], [-3.833, 5.409, -7.051], [-5.118, 6.284, -7.054], [-2.568, 2.679, -7.039], [-1.288, 1.79, -7.04], [-6.388, 1.791, -7.027], [-5.11, 2.682, -7.038], [-7.669, 2.665, -7.024], [-3.842, 1.817, -7.028], [-0.005, -0.011, -5.76], [-1.281, 4.511, -5.756], [-3.836, 0.891, -5.754], [-6.391, 0.892, -5.734], [-1.284, 0.892, -5.741], [-6.393, 4.509, -5.74], [-3.834, 4.517, -5.736], [-7.668, 3.608, -5.712], [-2.553, -0.006, -5.724], [-5.119, -0.006, -5.714], [-2.56, 3.615, -5.714], [-5.11, 3.616, -5.712], [-0.008, 6.316, -4.484], [-1.281, 5.421, -4.468], [-1.277, 1.798, -4.462], [-6.393, 1.801, -4.46], [-5.114, 6.317, -4.469], [-6.395, 5.42, -4.465], [-2.561, 6.32, -4.475], [-2.556, 2.702, -4.471], [-5.113, 2.702, -4.47], [-3.836, 5.422, -4.459], [-3.834, 1.806, -4.462], [-7.671, 2.703, -4.469], [-1.278, 4.517, -3.194], [-1.278, 0.903, -3.194], [-6.387, 4.517, -3.194], [-6.387, 0.903, -3.194], [-3.832, 4.517, -3.194], [-3.832, 0.903, -3.194], [0.0, 0.0, -3.194], [0.0, 3.613, -3.194], [-5.11, 0.0, -3.194], [-5.11, 3.613, -3.194], [-2.555, 0.0, -3.194], [-2.555, 3.613, -3.194], [0.0, 6.323, -1.916], [0.0, 2.71, -1.916], [-5.11, 6.323, -1.916], [-5.11, 2.71, -1.916], [-2.555, 6.323, -1.916], [-2.555, 2.71, -1.916], [-6.387, 1.807, -1.916], [-6.387, 5.42, -1.916], [-3.832, 1.807, -1.916], [-3.832, 5.42, -1.916], [-1.278, 1.807, -1.916], [-1.278, 5.42, -1.916], [-6.387, 0.903, -0.639], [-6.387, 4.517, -0.639], [-3.832, 0.903, -0.639], [-3.832, 4.517, -0.639], [-1.278, 0.903, -0.639], [-1.278, 4.517, -0.639], [-5.11, 3.613, -0.639], [-5.11, 7.227, -0.639], [-2.555, 3.613, -0.639], [-2.555, 7.227, -0.639], [0.0, 3.613, -0.639], [0.0, 7.227, -0.639], [-5.11, 2.71, 0.639], [-5.11, 6.323, 0.639], [-2.555, 2.71, 0.639], [-2.555, 6.323, 0.639], [-7.665, 2.71, 0.639], [-7.665, 6.323, 0.639], [-3.832, 5.42, 0.639], [-3.832, 1.807, 0.639], [-1.278, 5.42, 0.639], [-1.278, 1.807, 0.639], [-6.387, 5.42, 0.639], [-6.387, 1.807, 0.639], [-3.832, 4.517, 1.916], [-3.832, 0.903, 1.916], [-1.278, 4.517, 1.916], [-1.278, 0.903, 1.916], [-6.387, 4.517, 1.916], [-6.387, 0.903, 1.916], [-2.555, 0.0, 1.916], [-2.555, 3.613, 1.916], [0.0, 0.0, 1.916], [0.0, 3.613, 1.916], [-5.11, 0.0, 1.916], [-5.11, 3.613, 1.916], [-2.555, 6.323, 3.194], [-2.555, 2.71, 3.194], [0.0, 6.323, 3.194], [0.0, 2.71, 3.194], [-5.11, 6.323, 3.194], [-5.11, 2.71, 3.194], [-1.278, 1.807, 3.194], [-1.278, 5.42, 3.194], [-6.387, 1.807, 3.194], [-6.387, 5.42, 3.194], [-3.832, 1.807, 3.194], [-3.832, 5.42, 3.194], [-2.56, -0.001, 4.46], [-5.116, -0.001, 4.461], [-1.28, 4.514, 4.473], [-0.004, 3.609, 4.464], [-3.836, 4.513, 4.471], [-6.395, 4.514, 4.471], [-1.286, 0.903, 4.472], [-3.839, 0.901, 4.47], [-7.674, 0.001, 4.46], [-2.557, 3.611, 4.462], [-5.115, 3.613, 4.46], [-6.396, 0.9, 4.476], [-2.557, 6.315, 5.748], [-5.118, 6.316, 5.75], [-1.28, 5.412, 5.742], [-7.671, 2.696, 5.752], [-3.836, 5.415, 5.736], [-6.394, 5.413, 5.739], [-3.84, 1.8, 5.737], [-1.286, 1.8, 5.739], [-5.118, 2.705, 5.751], [-7.671, 6.317, 5.749], [-2.564, 2.702, 5.748], [-6.391, 1.8, 5.743], [-2.556, -0.001, 6.992], [-7.669, 3.607, 6.996], [-5.109, -0.002, 6.992], [-2.557, 3.612, 6.989], [-5.114, 3.614, 6.995], [-0.006, -0.001, 6.996], [-6.396, 4.506, 7.022], [-3.834, 0.894, 7.019], [-3.835, 4.506, 7.018], [-1.279, 4.507, 7.035], [-1.28, 0.894, 7.026], [-6.391, 0.893, 7.04], [-3.836, 1.789, 8.313], [-3.834, 5.4, 8.317], [-6.395, 5.399, 8.323], [-5.115, 6.278, 8.333], [-1.285, 5.415, 8.322], [-2.561, 6.282, 8.336], [-6.39, 1.804, 8.321], [-2.558, 2.667, 8.33], [-1.279, 1.788, 8.323], [-7.666, 6.285, 8.345], [-5.114, 2.667, 8.341], [-7.671, 2.669, 8.353], [-5.094, 0.139, 9.341], [-2.577, 3.763, 9.334], [-2.557, 0.168, 9.342], [-5.116, 3.786, 9.342], [-0.017, 0.152, 9.366], [-7.668, 3.778, 9.36], [-3.837, 0.821, 9.564], [-3.838, 4.439, 9.575], [-6.396, 4.439, 9.569], [-1.28, 0.822, 9.588], [-1.3, 4.436, 9.609], [-6.376, 0.813, 9.637], [-5.973, 1.36, 12.007], [-1.955, 4.976, 12.09], [-3.511, 2.382, 12.431], [-3.547, 0.055, 12.518], [-5.874, 4.984, 12.522], [-7.399, 3.4, 12.594], [-7.392, 6.542, 12.63], [-3.741, 2.807, 14.567], [-3.729, 6.967, 14.67], [-7.645, 3.277, 14.777], [-7.642, 6.615, 14.814], [-1.39, 4.946, 15.037], [-5.24, 1.281, 15.05], [-5.348, 4.894, 15.128], [-1.601, 1.331, 15.393], [-1.525, 4.943, 17.672], [-5.322, 1.31, 17.637], [-5.49, 4.928, 17.823], [-1.651, 1.34, 17.985], [-6.94, 3.296, 18.138], [-3.116, 6.955, 18.235], [-6.951, 6.545, 18.16], [-3.119, 2.949, 18.226], [-7.044, 3.29, 20.338], [-3.207, 6.951, 20.429], [-7.059, 6.52, 20.369], [-3.213, 2.977, 20.419], [-0.859, 4.885, 20.591], [-4.667, 1.358, 20.635], [-4.854, 4.971, 20.921], [-0.984, 1.288, 21.017]]}, "structure_relaxed_in_r2scan": {"lattice_angstrom": [[0.0, 7.227, 0.0], [-7.665, 0.0, 0.0], [-3.788, 0.762, 37.373]], "species": ["In", "In", "P", "P", "P", "P", "P", "P", "P", "P", "P", "In", "P", "In", "P", "B", "N", "N", "N", "N", "N", "N", "B", "B", "B", "B", "B", "N", "N", "B", "B", "B", "N", "N", "B", "B", "N", "N", "B", "B", "N", "N", "N", "N", "N", "N", "B", "B", "B", "B", "B", "N", "B", "B", "B", "N", "B", "N", "N", "N", "B", "B", "N", "N", "N", "N", "N", "N", "N", "B", "B", "B", "B", "B", "B", "N", "N", "N", "N", "N", "N", "B", "B", "B", "B", "B", "B", "N", "N", "N", "N", "N", "N", "B", "B", "B", "B", "B", "B", "N", "N", "N", "N", "N", "N", "B", "B", "B", "B", "B", "B", "N", "N", "N", "N", "N", "N", "B", "B", "B", "B", "B", "B", "N", "N", "N", "N", "N", "N", "B", "B", "B", "B", "B", "B", "B", "B", "N", "B", "N", "N", "N", "N", "B", "B", "B", "N", "N", "N", "B", "N", "B", "B", "B", "B", "N", "N", "N", "B", "B", "B", "B", "B", "B", "B", "N", "N", "N", "N", "N", "N", "B", "B", "B", "N", "B", "N", "B", "N", "B", "N", "N", "N", "B", "B", "B", "B", "B", "B", "N", "N", "N", "N", "N", "N", "In", "In", "P", "P", "P", "P", "P", "P", "P", "P", "P", "P", "P", "In", "In", "In", "In", "P", "P", "P", "P", "P", "P", "P", "P", "P", "P", "P", "P", "In", "In"], "cartesian_positions_angstrom": [[-1.139, 0.834, -14.131], [-5.011, 3.917, -14.135], [-1.184, 4.333, -13.749], [-4.976, 0.384, -13.626], [-2.736, 2.835, -13.401], [-6.333, 5.922, -13.335], [-6.543, 1.876, -13.223], [-2.379, 6.088, -13.165], [-3.142, 3.193, -11.301], [-6.203, 5.601, -11.15], [-2.03, 6.339, -10.998], [-0.641, 3.883, -11.02], [-6.677, 1.77, -10.988], [-4.062, 0.851, -10.932], [-7.674, 7.054, -10.44], [-0.005, 0.143, -8.343], [-3.839, 0.853, -8.313], [-1.269, 4.428, -8.299], [-3.834, 4.459, -8.285], [-6.387, 4.447, -8.278], [-1.306, 0.908, -8.278], [-6.361, 0.893, -8.258], [-2.542, 0.199, -8.094], [-2.562, 3.785, -8.073], [-5.108, 3.792, -8.067], [-5.124, 0.194, -8.067], [-7.653, 3.773, -8.041], [-7.665, 6.316, -7.091], [-2.548, 6.314, -7.064], [-6.4, 5.441, -7.08], [-1.26, 5.442, -7.086], [-3.832, 5.439, -7.083], [-5.114, 6.316, -7.05], [-2.561, 2.7, -7.035], [-1.281, 1.813, -7.063], [-6.388, 1.811, -7.052], [-5.106, 2.696, -7.036], [-7.664, 2.689, -7.023], [-3.833, 1.831, -7.054], [0.001, 0.001, -5.778], [-1.283, 4.525, -5.742], [-3.83, 0.901, -5.748], [-6.385, 0.904, -5.738], [-1.275, 0.904, -5.746], [-6.392, 4.524, -5.739], [-3.838, 4.526, -5.746], [-7.669, 3.625, -5.721], [-2.546, 0.006, -5.735], [-5.114, 0.006, -5.725], [-2.561, 3.626, -5.726], [-5.115, 3.623, -5.726], [0.0, 6.328, -4.482], [-1.275, 5.428, -4.473], [-1.278, 1.801, -4.475], [-6.394, 1.803, -4.472], [-5.109, 6.322, -4.467], [-6.392, 5.422, -4.474], [-2.56, 6.324, -4.471], [-2.557, 2.708, -4.468], [-5.115, 2.708, -4.468], [-3.833, 5.417, -4.475], [-3.836, 1.809, -4.474], [-7.669, 2.708, -4.467], [-1.278, 4.517, -3.194], [-1.278, 0.903, -3.194], [-6.387, 4.517, -3.194], [-6.387, 0.903, -3.194], [-3.832, 4.517, -3.194], [-3.832, 0.903, -3.194], [0.0, 0.0, -3.194], [0.0, 3.613, -3.194], [-5.11, 0.0, -3.194], [-5.11, 3.613, -3.194], [-2.555, 0.0, -3.194], [-2.555, 3.613, -3.194], [0.0, 6.323, -1.916], [0.0, 2.71, -1.916], [-5.11, 6.323, -1.916], [-5.11, 2.71, -1.916], [-2.555, 6.323, -1.916], [-2.555, 2.71, -1.916], [-6.387, 1.807, -1.916], [-6.387, 5.42, -1.916], [-3.832, 1.807, -1.916], [-3.832, 5.42, -1.916], [-1.278, 1.807, -1.916], [-1.278, 5.42, -1.916], [-6.387, 0.903, -0.639], [-6.387, 4.517, -0.639], [-3.832, 0.903, -0.639], [-3.832, 4.517, -0.639], [-1.278, 0.903, -0.639], [-1.278, 4.517, -0.639], [-5.11, 3.613, -0.639], [-5.11, 7.227, -0.639], [-2.555, 3.613, -0.639], [-2.555, 7.227, -0.639], [0.0, 3.613, -0.639], [0.0, 7.227, -0.639], [-5.11, 2.71, 0.639], [-5.11, 6.323, 0.639], [-2.555, 2.71, 0.639], [-2.555, 6.323, 0.639], [-7.665, 2.71, 0.639], [-7.665, 6.323, 0.639], [-3.832, 5.42, 0.639], [-3.832, 1.807, 0.639], [-1.278, 5.42, 0.639], [-1.278, 1.807, 0.639], [-6.387, 5.42, 0.639], [-6.387, 1.807, 0.639], [-3.832, 4.517, 1.916], [-3.832, 0.903, 1.916], [-1.278, 4.517, 1.916], [-1.278, 0.903, 1.916], [-6.387, 4.517, 1.916], [-6.387, 0.903, 1.916], [-2.555, 0.0, 1.916], [-2.555, 3.613, 1.916], [0.0, 0.0, 1.916], [0.0, 3.613, 1.916], [-5.11, 0.0, 1.916], [-5.11, 3.613, 1.916], [-2.555, 6.323, 3.194], [-2.555, 2.71, 3.194], [0.0, 6.323, 3.194], [0.0, 2.71, 3.194], [-5.11, 6.323, 3.194], [-5.11, 2.71, 3.194], [-1.278, 1.807, 3.194], [-1.278, 5.42, 3.194], [-6.387, 1.807, 3.194], [-6.387, 5.42, 3.194], [-3.832, 1.807, 3.194], [-3.832, 5.42, 3.194], [-2.559, 0.002, 4.464], [-5.112, -0.002, 4.466], [-1.277, 4.519, 4.474], [-0.001, 3.615, 4.465], [-3.829, 4.516, 4.469], [-6.387, 4.513, 4.468], [-1.279, 0.899, 4.467], [-3.837, 0.903, 4.468], [-7.663, 0.004, 4.464], [-2.552, 3.613, 4.466], [-5.107, 3.614, 4.464], [-6.385, 0.904, 4.472], [-2.553, 6.324, 5.745], [-5.107, 6.32, 5.745], [-1.274, 5.423, 5.75], [-7.664, 2.713, 5.751], [-3.829, 5.417, 5.747], [-6.388, 5.42, 5.741], [-3.831, 1.806, 5.743], [-1.274, 1.806, 5.74], [-5.112, 2.707, 5.744], [-7.663, 6.328, 5.747], [-2.552, 2.708, 5.747], [-6.39, 1.806, 5.749], [-2.551, 0.011, 7.001], [-7.661, 3.625, 7.009], [-5.107, 0.008, 7.001], [-2.552, 3.622, 7.001], [-5.112, 3.625, 6.997], [-0.001, 0.01, 7.009], [-6.386, 4.523, 7.01], [-3.83, 0.906, 7.012], [-3.831, 4.515, 7.016], [-1.275, 4.519, 7.023], [-1.275, 0.909, 7.012], [-6.386, 0.905, 7.028], [-3.832, 1.813, 8.343], [-3.83, 5.433, 8.34], [-6.387, 5.432, 8.342], [-5.108, 6.317, 8.324], [-1.28, 5.436, 8.346], [-2.555, 6.317, 8.328], [-6.381, 1.817, 8.352], [-2.553, 2.694, 8.321], [-1.275, 1.81, 8.35], [-7.664, 6.315, 8.333], [-5.106, 2.699, 8.323], [-7.664, 2.69, 8.331], [-5.098, 0.176, 9.363], [-2.561, 3.791, 9.348], [-2.548, 0.192, 9.364], [-5.109, 3.804, 9.356], [-0.005, 0.182, 9.382], [-7.663, 3.795, 9.366], [-3.829, 0.851, 9.559], [-3.829, 4.467, 9.548], [-6.389, 4.464, 9.537], [-1.276, 0.857, 9.576], [-1.285, 4.465, 9.574], [-6.377, 0.846, 9.597], [-5.933, 1.366, 12.414], [-2.107, 4.959, 12.359], [-3.492, 2.533, 12.539], [-3.535, 0.104, 12.6], [-5.858, 5.009, 12.541], [-7.384, 3.432, 12.606], [-7.414, 6.541, 12.62], [-3.687, 2.908, 14.697], [-3.688, 7.008, 14.757], [-7.624, 3.31, 14.804], [-7.642, 6.649, 14.817], [-1.358, 4.975, 15.119], [-5.161, 1.351, 15.135], [-5.344, 4.96, 15.162], [-1.553, 1.37, 15.473], [-1.53, 4.984, 17.735], [-5.335, 1.355, 17.735], [-5.507, 4.963, 17.866], [-1.659, 1.372, 18.059], [-6.946, 3.338, 18.199], [-3.112, 6.982, 18.298], [-6.953, 6.58, 18.225], [-3.11, 2.995, 18.281], [-7.067, 3.347, 20.408], [-3.236, 6.99, 20.497], [-7.081, 6.564, 20.435], [-3.243, 3.028, 20.473], [-0.881, 4.939, 20.654], [-4.687, 1.403, 20.703], [-4.871, 5.02, 20.952], [-0.993, 1.34, 21.029]]}}], "notes_on_the_results": {"known_limit": "This design's search didn't favour stoichiometric faces.", "notes": ["the search could add or remove atoms at the chemical potentials given, as if from a reservoir, and the interface energy includes what that gained; had the two crystals been their only source, with pure elements left over, the same cells would give 3.31 J/m², or less if those elements reacted in turn"]}, "run_times": ["structure search with the learned potential PET-MAD, 2 runs (146 to 228 atoms): 713 to 866 s each on 16 vCPUs (AMD EPYC, Intel Xeon).", "structure search with the learned potential PET-MAD, 2 runs (148 to 226 atoms): 857 to 1,214 s each on 16 vCPUs (AMD EPYC).", "r²SCAN relaxation of a contact's cell in our DFT code, 2 runs (148 to 226 atoms): 143 to 394 s each on 16 vCPUs (Intel Xeon).", "r²SCAN single point of a contact's cell in our DFT code, 2 runs (148 to 226 atoms): 67 to 103 s each on 16 vCPUs (AMD EPYC, Intel Xeon).", "r²SCAN single point of the bulk semiconductor in our DFT code (2 atoms): 2 s on 16 vCPUs (AMD EPYC).", "r²SCAN single points of the bulk references in our DFT code, 3 runs (2 to 12 atoms): 3 to 13 s each on 8 vCPUs (AMD EPYC, Intel Xeon).", "r²SCAN single points of the bulk references in our DFT code, 3 runs (1 to 4 atoms): 6 to 7 s each on 16 vCPUs (AMD EPYC)."]}